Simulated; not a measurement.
{"series": "Zn(C2H5)(dmap)* → Zn(C2H5)* + dmap* (dmap is 1-dimethylamino-2-propoxide, C5H12NO), on the clean faces of conductors", "what_changes": "the face", "about": "These values are gathered from the members' own records, and the series may have further members that aren't given here. A pair of members is compared in the methods that have both. The methods disagree on it if two put it in opposite orders, each by more than any stated margin, and it's otherwise too close to tell if one is within that margin. Signs are counted likewise. A percentage is null where the mean size is within the margin. Agreement between methods doesn't show that they're right.", "quantities": [{"quantity": "the reaction's energy, in eV", "methods_and_checks": ["Plane-wave PAW DFT. rev-vdW-DF2 made the structures and vibrations, from starts that learned potentials proposed, and r²SCAN+rVV10, optB88-vdW and RPBE are single points on those structures. optB88-vdW is close kin to rev-vdW-DF2, so their agreement shows little, and RPBE has no dispersion, so it binds large fragments too weakly. A star marks what is adsorbed. Each fragment is alone in its cell on a clean face, where a film that grows is crowded and rough. Energies are electronic, with no zero-point energy unless they say so. Against 9 binding energies of H, O and small molecules on Ru, Rh and Ir, derived from measurements, the mean absolute error was 0.33 eV (29% of the mean size) in rev-vdW-DF2, 0.49 (43%) in r²SCAN+rVV10, 0.33 (29%) in optB88-vdW and 0.29 (25%) in RPBE. In rev-vdW-DF2, all of them were too strong. RPBE's error is mostly that of NH₃ and two alkanes, which it binds too weakly or not at all. In rev-vdW-DF2, 7 differences between them of over 0.2 eV (0.61 on average) were 25% off, and 100% had the right sign. So rev-vdW-DF2 missed our pass mark (0.2 eV and 25%, with differences under 50% off and 85% right in sign). Trends between faces are barely tested. No measured case had a halogen, a precursor or a large ligand, or was on Mo or a compound. In all 26 whole reactions that were checked against tabulated enthalpies (of metal halides, carbonyls and RuO₄), all four methods put the way from the gaseous precursor to the film too far uphill, by a mean 1.6 to 1.9 eV a molecule (47% to 57% of the mean size). Their spread doesn't show this error, and how it's shared among the steps is unknown."], "members": [{"member": "Cu(111)", "rev-vdW-DF2": -0.21, "r²SCAN+rVV10": -0.34, "optB88-vdW": -0.17, "RPBE": -0.08}, {"member": "Ni(111)", "rev-vdW-DF2": -0.35, "r²SCAN+rVV10": -0.39, "optB88-vdW": -0.34, "RPBE": -0.37}], "agreement": {"margin": 0.05, "all methods but RPBE": {"on_each_member's_sign": {"agree": 2, "disagree": 0}, "on_each_pair's_order": {"agree": 0, "disagree": 0, "too_close_to_tell": 1}}, "all methods": {"on_each_member's_sign": {"agree": 2, "disagree": 0}, "on_each_pair's_order": {"agree": 0, "disagree": 0, "too_close_to_tell": 1}}, "r²SCAN+rVV10 against rev-vdW-DF2": {"on_each_member's_sign": {"agree": 2, "disagree": 0}, "on_each_pair's_order": {"agree": 0, "disagree": 0, "too_close_to_tell": 1}, "mean_difference": -0.085, "mean_absolute_difference_as_percent_of_the_mean_size": 30.4, "mean_absolute_difference_in_changes_between_members_as_percent_of_their_mean_size": 64.3}, "optB88-vdW against rev-vdW-DF2": {"on_each_member's_sign": {"agree": 2, "disagree": 0}, "on_each_pair's_order": {"agree": 1, "disagree": 0}, "mean_difference": 0.025, "mean_absolute_difference_as_percent_of_the_mean_size": 8.9, "mean_absolute_difference_in_changes_between_members_as_percent_of_their_mean_size": 21.4}, "RPBE against rev-vdW-DF2": {"on_each_member's_sign": {"agree": 2, "disagree": 0}, "on_each_pair's_order": {"agree": 1, "disagree": 0}, "mean_difference": 0.055, "mean_absolute_difference_as_percent_of_the_mean_size": 26.8, "mean_absolute_difference_in_changes_between_members_as_percent_of_their_mean_size": 107.1}}}, {"quantity": "the barrier, as the rise from the reactants to the highest of them, the top and the products, in eV", "methods_and_checks": ["Plane-wave PAW DFT. rev-vdW-DF2 made the structures and vibrations, from starts that learned potentials proposed, and r²SCAN+rVV10, optB88-vdW and RPBE are single points on those structures. optB88-vdW is close kin to rev-vdW-DF2, so their agreement shows little, and RPBE has no dispersion, so it binds large fragments too weakly. A star marks what is adsorbed. Each fragment is alone in its cell on a clean face, where a film that grows is crowded and rough. Energies are electronic, with no zero-point energy unless they say so. Against 15 barriers of small molecules on Ru, Rh, Ir and NiAl, derived from measurements (three are those of functionals that match molecular beams, one of them RPBE), the mean absolute error was 0.41 eV (46% of the mean size) in rev-vdW-DF2, 0.50 (55%) in r²SCAN+rVV10, 0.35 (39%) in optB88-vdW and 0.16 (18%) in RPBE. On average rev-vdW-DF2 put the 7 from the gas 0.56 eV (77%) too low, the 5 splittings on the surface 0.29 eV (31%) too low and the 3 recombinations 0.28 eV (22%) too high. In rev-vdW-DF2, 29 differences between them of over 0.2 eV (0.87 on average) were 58% off, and 86% had the right sign. So rev-vdW-DF2 missed our pass mark (0.2 eV and 25%, with differences under 50% off and 85% right in sign). RPBE met it. Trends between faces are barely tested. No measured case had a halogen, a precursor or a large ligand, or was on Mo or a silicide. In all 26 whole reactions that were checked against tabulated enthalpies (of metal halides, carbonyls and RuO₄), all four methods put the way from the gaseous precursor to the film too far uphill, by a mean 1.6 to 1.9 eV a molecule (47% to 57% of the mean size). Their spread doesn't show this error, and how it's shared among the steps is unknown."], "members": [{"member": "Cu(111)", "note": "The Zn–N distance is already 2.41 Å in the minimum before this saddle, which is past what counts as a bond.", "rev-vdW-DF2": 0.27, "r²SCAN+rVV10": 0.19, "optB88-vdW": 0.27, "RPBE": 0.31}, {"member": "Ni(111)", "rev-vdW-DF2": 0.23, "r²SCAN+rVV10": 0.29, "optB88-vdW": 0.21, "RPBE": 0.07}], "agreement": {"margin": 0.05, "all methods but RPBE": {"on_each_member's_sign": {"agree": 2, "disagree": 0}, "on_each_pair's_order": {"agree": 0, "disagree": 1}}, "all methods": {"on_each_member's_sign": {"agree": 2, "disagree": 0}, "on_each_pair's_order": {"agree": 0, "disagree": 1}}, "r²SCAN+rVV10 against rev-vdW-DF2": {"on_each_member's_sign": {"agree": 2, "disagree": 0}, "on_each_pair's_order": {"agree": 0, "disagree": 0, "too_close_to_tell": 1}, "mean_difference": -0.01, "mean_absolute_difference_as_percent_of_the_mean_size": 28.0, "mean_absolute_difference_in_changes_between_members_as_percent_of_their_mean_size": null}, "optB88-vdW against rev-vdW-DF2": {"on_each_member's_sign": {"agree": 2, "disagree": 0}, "on_each_pair's_order": {"agree": 0, "disagree": 0, "too_close_to_tell": 1}, "mean_difference": -0.01, "mean_absolute_difference_as_percent_of_the_mean_size": 4.0, "mean_absolute_difference_in_changes_between_members_as_percent_of_their_mean_size": null}, "RPBE against rev-vdW-DF2": {"on_each_member's_sign": {"agree": 2, "disagree": 0}, "on_each_pair's_order": {"agree": 0, "disagree": 0, "too_close_to_tell": 1}, "mean_difference": -0.06, "mean_absolute_difference_as_percent_of_the_mean_size": 40.0, "mean_absolute_difference_in_changes_between_members_as_percent_of_their_mean_size": null}}}]}